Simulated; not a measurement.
{"formula": "BiCr2WO8", "space_group": "Cmmm", "property": "Bader charges", "method": {"name": "r²SCAN+U (U = 1 eV on Cr and 3 eV on W), with Bader's analysis of the density", "program": "our DFT code", "known_error": "In our tests on over 100 crystals, our DFT code's and VASP's mean charges of an element differed by 0.01 e in the median, and by about 0.3 e at most, in perchlorates, where our DFT code's match a calculation with all the electrons."}, "notes": ["Sites are numbered by element in the order of the structure's list, and are given only where an element's atoms differ by 0.05 e or more.", "A range is over the atoms of one site, which the magnetic order or its distortion makes unlike.", "A Bader charge is not an oxidation state: in a salt it's usually smaller, and in an alloy it also counts how the atoms share the space.", "Our own script averages the atoms' charges, and gives any maximum of the density on a bond between two like atoms of a non-metal or metalloid to those atoms.", "Electrons between the atoms, as in an electride, count as an atom's unless the density has a maximum there.", "The values leave out spin–orbit coupling.", "The remaining notes are on the crystal's structure and ground state.", "r²SCAN+U can choose the wrong magnetic order, or give one to a crystal that really has none."], "caution": "The crystal's structure or ground state is in some doubt; see the notes after the results.", "values": {"mean_charges_e": {"Bi": 2.31, "Cr": 1.94, "W": 3.18, "O": -1.17}, "charges_of_unlike_sites_e": {"Bi": {"from": 2.21, "to": 2.42}, "O1": -1.15, "O2": -1.2, "O3": -1.17}, "mean_basin_volumes_Å3": {"Bi": 14.4, "Cr": 8.0, "W": 8.6, "O": 12.3}}, "structure": {"cell": {"a": 6.545, "b": 6.583, "c": 6.367}, "sites": [["Bi", "2a", 0, 0, 0], ["Cr", "4l", 0, 0.5, 0.2575], ["W", "2d", 0, 0, 0.5], ["O", "4g", 0.3256, 0, 0], ["O", "4h", 0.2971, 0, 0.5], ["O", "8n", 0, 0.2005, 0.282]], "relaxed_in": "r²SCAN+U (U = 1 eV on Cr and 3 eV on W)", "starting_structure": "a calculated one from the Alexandria database"}, "ground_state": {"method": "r²SCAN+U", "program": "our DFT code", "energy_above_hull_meV_per_atom": 122, "magnetic_order": "ferrimagnetic", "kind_of_order_is_decided_in_this_method": false}, "notes_on_the_results": {"notes": ["The remaining notes are on the crystal's structure and ground state.", "The magnetic order is undecided, since the lowest states are too close to rank with confidence.", "In its magnetic order, a distortion shifts atoms by up to 0.05 Å, which is averaged out in the structure that is given.", "The crystal comes out as a metal with its U, which suits insulators: a U favours moments, and an order of charges or orbitals that would open a gap can be missed."]}, "run_times": {"this_property": ["Our DFT code, r²SCAN+U single point with Bader charges (24 atoms, 384 k-points, spin-polarised): 77 s on 16 vCPUs (AMD EPYC)."]}}